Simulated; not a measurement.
{"formula": "Lu2NiMnO6", "space_group": "P2_1/c", "property": "magnetic ordering temperature, exchange couplings and magnons", "method": {"name": "r²SCAN+U (U = 2.4 eV on Ni and 1.7 eV on Mn) fit to collinear orders' energies, with a classical Monte Carlo", "program": "The DFT code and UppASD 6.0.2", "known_error": "On oxides and fluorides with a U it was mostly too low, and came within a quarter of the measured ordering temperature for 7 of 9 in our first test but only 1 of 11 in a second, where it gave 0.1 to 2 times the measured one, and it was far too high for a ferromagnetic iodide."}, "notes": ["The couplings are from the energies of collinear orders, with the relaxed crystal held. 26 runs were made, in cells of up to 40 atoms. The k-meshes have 24 to 54 points.", "The Curie–Weiss temperature is much rougher than an ordering temperature, and can have the wrong sign where couplings compete.", "A coupling's neighbours are the number of such pairs that an atom of its first site has, on average.", "With a U the couplings and magnons may still be too strong. Classical spins order too low, which can hide that in the temperature.", "The remaining notes are on the crystal's structure and ground state.", "In our tests on oxides, the gap in r²SCAN with a U missed measured ones by 0.5 eV on average, and was about as often too wide as too narrow.", "r²SCAN+U can choose the wrong magnetic order, or give one to a crystal that really has none."], "structure": {"cell": {"a": 5.146, "b": 5.508, "c": 8.991, "beta": 124.28}, "sites": [["Lu", "4e", 0.2266, 0.075, 0.7485], ["Ni", "2a", 0, 0, 0], ["Mn", "2d", 0.5, 0, 0.5], ["O", "4e", 0.1429, 0.1843, 0.4443], ["O", "4e", 0.26, 0.7053, 0.4381], ["O", "4e", 0.3763, 0.0422, 0.2585]], "relaxed_in": "r²SCAN+U (U = 2.4 eV on Ni and 1.7 eV on Mn)", "starting_structure": "a calculated one from the Open Quantum Materials Database"}, "values": {"curie_temperature_K": 87, "mean_field_temperature_K": 126, "curie_weiss_temperature_K": 119, "model_keeps_the_order": true, "magnon_bandwidth_meV": 56, "spin_wave_stiffness_meV_Å2": 51, "exchange_stiffness_pJ_per_m": 0.97, "mean_spins_with_what_they_induce_μB": {"Ni": 2.0, "Mn": 3.0}, "chief_couplings": [{"pair": "Ni–Mn", "distance_Å": 3.71, "neighbours": 2, "J_meV": 4.65}, {"pair": "Ni–Mn", "distance_Å": 3.77, "neighbours": 4, "J_meV": 6.14}, {"pair": "Ni–Ni", "distance_Å": 5.15, "neighbours": 2, "J_meV": -0.33}, {"pair": "Ni–Ni", "distance_Å": 5.51, "neighbours": 2, "J_meV": 0.23}, {"pair": "Ni–Ni", "distance_Å": 7.43, "neighbours": 2, "J_meV": -0.23}, {"pair": "Ni–Ni", "distance_Å": 7.54, "neighbours": 2, "J_meV": -1.69}, {"pair": "Mn–Mn", "distance_Å": 5.15, "neighbours": 2, "J_meV": 0.21}, {"pair": "Mn–Mn", "distance_Å": 5.27, "neighbours": 4, "J_meV": 0.08}, {"pair": "Mn–Mn", "distance_Å": 5.31, "neighbours": 4, "J_meV": 0.2}, {"pair": "Mn–Mn", "distance_Å": 5.51, "neighbours": 2, "J_meV": -0.18}]}, "measured": ["Measured: Curie temperature 45 K."], "ground_state": {"method": "r²SCAN+U", "program": "dft", "energy_above_hull_meV_per_atom": 0, "magnetic_order": "ferromagnetic"}, "notes_on_the_results": {"notes": ["They are fitted to E = −Σ J e·e over pairs of unit vectors, so a positive J favours parallel spins. There are 16 couplings, out to 7.5 Å, which take in those of longer bonds. Of the couplings, 5 are too small to tell from none, and taken as none. The fit has no separate term for 2 bonds within that reach. The fit misses the energies by 0.10 meV per spin, where those energies span 34 meV per spin.", "All of one atom's couplings add up to: Ni +29.8, Mn +35.1 meV.", "In the model this order is stable against every small turn, so no spiral, canting or other order lies lower.", "The magnons are from linear spin-wave theory without anisotropy. Their stiffness is the geometric mean of three principal values that run from 47 to 56 meV Å².", "With the same couplings, quantum spins that all had one S would have mean-field and Curie–Weiss temperatures (S + 1)/S times as large as these classical ones. But the model's moments differ in size, and if the real spins do too, no such factor holds."]}, "run_times": {"this_property": ["r²SCAN+U single point, 24 runs (spin-polarised): from 16 s (20 atoms, 54 k-points) to 37 s (40 atoms, 24 k-points) on 16 vCPUs (AMD EPYC), summing to 9.7 min.", "r²SCAN+U single point, 2 runs (20 atoms, 54 k-points, spin-polarised): 27 to 30 s each on 4 vCPUs (AMD EPYC).", "UppASD, classical Heisenberg Monte Carlo temperature scan with the model's ground state and spin waves (4 spins and 32 couplings per cell, supercells of some thousands of spins): 25 s on 16 vCPUs (AMD EPYC).", "Together these used 2.8 vCPU-hours."]}}